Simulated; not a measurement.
{"formula": "K3Sr2NpO6", "space_group": "C2/m", "property": "band gap", "method": {"name": "HSE06, without phonons or spin–orbit coupling", "program": "dft", "known_error": "We have no test on such magnets, and in our tests on four magnetic dioxides of actinides HSE06 missed the measured gap by 0.3 eV on average."}, "notes": ["The least direct gap is taken within one spin.", "HSE06's band edges were sought on its k-mesh, at points where the ground state's bands lie at or near their edges, and where its own levels pointed to a narrower gap. So a place that symmetry doesn't fix is usually taken from those bands, and is only rough.", "Spin–orbit coupling, which is left out, splits a partly filled f shell, and may change this gap markedly.", "Coordinates of k are in the reciprocal axes of the conventional cell.", "The remaining notes are on the crystal's structure and ground state.", "A partly filled 5f shell has several states in r²SCAN, and a calculation can end in one that is up to 0.1 eV per atom above the lowest, with another gap and another ranking of the magnetic orders.", "The ground state's moments on neptunium are the spins alone, without the orbital moments that spin–orbit coupling brings. The real moments on neptunium, and their order, may be quite different, or they may vanish.", "r²SCAN puts the filled 5f levels of neptunium too high and the empty ones too low, so the real gap may be much wider than r²SCAN's, as it was by 1.5 to 2 eV in our tests of three dioxides.", "r²SCAN can choose the wrong magnetic order, or give one to a crystal that really has none."], "caution": "The crystal's structure or ground state is in some doubt; see the notes after the results.", "values": {"band_gap_eV": 3.11, "gap_type": "indirect", "valence_top_at": "near k = (0.54, 0, −0.45)", "conduction_bottom_at": "zone-boundary point k = (0, 0, 0.5)", "least_direct_gap_eV": 3.23, "least_direct_gap_at": "zone-boundary point k = (0.5, 0.5, −0.5)", "band_gap_with_spin_orbit_eV": null}, "structure": {"cell": {"a": 6.284, "b": 10.835, "c": 6.516, "beta": 108.7}, "sites": [["K", "2a", 0, 0, 0], ["K", "4g", 0, 0.3332, 0], ["Sr", "4h", 0, 0.1669, 0.5], ["Np", "2d", 0, 0.5, 0.5], ["O", "4i", 0.2736, 0, 0.6906], ["O", "8j", 0.2117, 0.3549, 0.6942]], "relaxed_in": "r²SCAN", "starting_structure": "a calculated one from the Alexandria database"}, "ground_state": {"method": "r²SCAN", "program": "dft", "energy_above_hull_meV_per_atom": 0, "band_gap_eV": 1.14, "band_gap_with_spin_orbit_eV": 0.99, "magnetic_order": "ferromagnetic", "kind_of_order_is_decided_in_this_method": false}, "notes_on_the_results": {"notes": ["Both edges belong to the majority spin.", "HSE06 with spin–orbit coupling isn't set up here for magnets. The change that the coupling makes in r²SCAN would leave a gap of 2.97 eV, but what it does to this partly filled shell there needn't hold in HSE06.", "The remaining notes are on the crystal's structure and ground state.", "The magnetic order is undecided, since the lowest states are too close to rank with confidence."]}, "run_times": {"this_property": ["HSE06 single point with band energies, 2 runs (12 atoms, 36 k-points, bands at 4 k-points, spin-polarised): 3.0 to 4.4 min each on 16 vCPUs (AMD EPYC).", "PBEsol+U single point, 2 runs (12 atoms, 18 k-points, spin-polarised): 9 to 16 s each on 4 vCPUs.", "PBEsol+U search for the lowest filling of the orbitals (12 atoms, 18 k-points, spin-polarised, light settings): 20 s on 4 vCPUs (AMD EPYC).", "Together these used 2.0 vCPU-hours."]}}